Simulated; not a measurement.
{"formula": "LiBa3IrO6", "space_group": "C2/c", "property": "effective masses", "method": {"name": "r²SCAN without spin–orbit coupling or phonons, as the bare bands' conductivity masses, averaged over each edge's carriers at 300 K", "program": "The DFT code and BoltzTraP2 26.3.1"}, "notes": ["A carrier's mass is the harmonic mean over directions.", "The distance to the next band is the least at one k-point, among the states within 0.1 eV of the edge.", "Spin–orbit coupling on its heavy atoms can change the masses markedly.", "The moments are held in their order, which a real crystal may have lost at 300 K. Another order, even of nearly the same energy, can halve or double a heavy mass.", "Values are capped at 50 mₑ. A heavier mass is only rough, and the interpolation's noise can make it far too light.", "The remaining notes are on the crystal's structure and ground state.", "The magnetic orders were compared without spin–orbit coupling, which is strong on Ir, and can change which is lowest.", "r²SCAN can choose the wrong magnetic order, or give one to a crystal that really has none."], "caution": "Some of these results are doubtful; see the notes after them.", "structure": {"cell": {"a": 9.511, "b": 10.145, "c": 7.099, "beta": 93.5}, "sites": [["Li", "4e", 0, 0.7359, 0.25], ["Ba", "4e", 0, 0.3941, 0.25], ["Ba", "8f", 0.1834, 0.0721, 0.3971], ["Ir", "4c", 0.25, 0.25, 0], ["O", "8f", 0.0788, 0.1591, 0.0552], ["O", "8f", 0.1312, 0.4051, 0.9096], ["O", "8f", 0.2205, 0.1845, 0.7305]], "relaxed_in": "r²SCAN", "starting_structure": "a calculated one from the Open Quantum Materials Database"}, "values": {"electron_mass_mₑ": 12, "electron_masses_by_direction_mₑ": {"normal to the ab plane": 8.7, "along b": 11, "along a": 24}, "electron_density_of_states_mass_mₑ": 8.1, "effective_density_of_conduction_states_at_300_K_per_cm3": 5.8e+20, "distance_to_the_next_conduction_band_of_its_spin_eV": 0.0, "hole_mass_mₑ": 26, "hole_masses_by_direction_mₑ": {"along [101]": 13, "along b": 41, "at 17° from [10−1]": "over 50"}, "hole_density_of_states_mass_mₑ": 15, "effective_density_of_valence_states_at_300_K_per_cm3": 1.4e+21, "distance_to_the_next_valence_band_of_its_spin_eV": 0.0}, "ground_state": {"method": "r²SCAN", "program": "dft", "energy_above_hull_meV_per_atom": 0, "magnetic_order": "antiferromagnetic", "kind_of_order_is_decided_in_this_method": false}, "notes_on_the_results": {"notes": ["Holes: 12.7 mₑ along [101], 41.1 along b and 70 at 17° from [10−1], with a harmonic mean of 25.6. Their density-of-states mass, with all bands and valleys, is 14.7 mₑ. At the edge's own wavevector, the next band of its spin lies 0.01 eV lower. Among the states within 0.1 eV of the edge, that vertical distance falls to zero.", "The gap of these bands, 0.43 eV, is well under HSE06's, 1.65, but HSE06 can overstate the gaps of such compounds, so either may be the nearer.", "The real crystal may be a metal, without these band edges.", "The magnetic cell is twice as large as the crystal's primitive cell. That folds the bands, so the next band can be the same one, brought from another wavevector.", "The remaining notes are on the crystal's structure and ground state.", "The crystal's relaxation began in space group R-3c with 22 atoms in the primitive cell, and didn't keep that symmetry.", "Against the structure on which the magnetic orders were first compared, the lowest one's relaxation strains the crystal by up to 1.7% and shifts atoms by up to 0.14 Å.", "Without a U, the gap in r²SCAN of a compound with moments on an open d shell can be several times too narrow.", "By the formula's charges, its Ir has four 5d electrons, and in an octahedron spin–orbit coupling usually leaves such an ion with no moment (J = 0). So the real crystal may well have no moments on Ir, and no order of them. In our tests K₂OsBr₆ and Ba₂YIrO₆ kept their moments even with the coupling, though both are really non-magnetic (Warzanowski et al., doi:10.1103/PhysRevB.108.125120, 2023; and Hammerath et al., arXiv:1707.06027, 2017)."], "on_the_method": {"known_error": "We have no test on magnets or on bands as narrow as its electrons' and holes', whose masses depend strongly on the functional, and whose real carriers often hop as small polarons."}}, "run_times": {"this_property": ["r²SCAN single point with band energies, 5 runs (44 atoms, 64 k-points, spin-polarised): from 67 s (bands at 1 k-point) to 9.4 min (bands at 320 k-points) on 16 vCPUs (Intel Xeon), summing to 24 min.", "BoltzTraP2, band interpolation and Boltzmann transport (44 atoms, 16 bands, 177 irreducible k-points): 3 s on 4 vCPUs (AMD EPYC).", "Together these used 6.3 vCPU-hours."]}}